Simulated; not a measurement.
{"fragment": "CH2NH2", "formula": "CH4N", "face": "NiAl(100)", "about": "Part of a network of reactions for the thermal atomic layer deposition of NiAl on itself. The slab was cut from the crystal at rev-vdW-DF2's lattice (a = 2.881 Å), and is 8.6 Å thick, with its lowest 57% of atoms held and Al outermost. In rev-vdW-DF2 its surface energy is 26% above that of the lowest face that was tried, (110), at chemical potentials midway between those of the film's equilibria with its two neighbouring solids. In rev-vdW-DF2's tests of this slab with Cl, CO and an adatom, a finer k-mesh than the energies' moved an energy of adsorption by up to 0.02 eV (1.4%), a wider cell (where the site was the same) by 0.007 eV (0.4%), and more held layers by 0.03 eV (1.9%), where the percentages are of those energies' mean size.", "method": "Plane-wave PAW DFT. rev-vdW-DF2 made the structures and vibrations, from starts that learned potentials proposed, and r²SCAN+rVV10, optB88-vdW and RPBE are single points on those structures. optB88-vdW is close kin to rev-vdW-DF2, so their agreement shows little, and RPBE has no dispersion, so it binds large fragments too weakly. A star marks what is adsorbed. Each fragment is alone in its cell on a clean face, where a film that grows is crowded and rough. Energies are electronic, with no zero-point energy unless they say so. The slab is Al48Ni36, with its lowest 48 atoms held, in a cell of 1.00 nm² by 25 Å, with a dipole correction. Its k-mesh is 2×2 shifted for structures and 3×3 shifted for energies, which are extrapolated from a Gaussian smearing of 0.2 eV. Each energy had a search for lower electronic states. rev-vdW-DF2's also tested for a magnet, and the other methods have spin only where it found one. Free molecules and solids were relaxed in rev-vdW-DF2 too, in cells and meshes of their own, and each method has one cutoff for them and the slab. Atoms count as bonded within 1.22 times the sum of their covalent radii plus 0.1 Å, and hollows of different stacking aren't told apart. Wavenumbers are with the slab held still, so by the reduced mass the stretch of a bond to one of its atoms is too low, by up to about half where that atom is much the lighter.", "search": "The learned potential PET-MAD relaxed 40 starts, which were made by docking it at random sites. It then tried 16 changes to the lowest. Another learned potential relaxed 96 more starts. DFT relaxed 2 of the proposed structures.", "known_errors": ["Against 9 binding energies of H, O and small molecules on Ru, Rh and Ir, derived from measurements, the mean absolute error was 0.33 eV (29% of the mean size) in rev-vdW-DF2, 0.49 (43%) in r²SCAN+rVV10, 0.33 (29%) in optB88-vdW and 0.29 (25%) in RPBE. In rev-vdW-DF2, all of them were too strong. RPBE's error is mostly that of NH₃ and two alkanes, which it binds too weakly or not at all. In rev-vdW-DF2, 7 differences between them of over 0.2 eV (0.61 on average) were 25% off, and 100% had the right sign. So rev-vdW-DF2 missed our pass mark (0.2 eV and 25%, with differences under 50% off and 85% right in sign). Trends between faces are barely tested. No measured case had a halogen, a precursor or a large ligand, or was on Mo or a compound.", "A random 75 early fragments were searched again, about three times as hard and from another seed. In rev-vdW-DF2 that found a state over 0.1 eV lower (3% of a mean formation energy) in 6 of them, by at most 0.8 eV. The larger ones among them had had about 50 to 65 starts on PET-MAD, where later ones have 112."], "formation_energy_eV": {"reaction": "CH4(g) + NH3(g) → CH2NH2* + 1.5 H2(g)", "rev-vdW-DF2": -0.49, "r²SCAN+rVV10": -0.51, "optB88-vdW": -0.55, "RPBE": 0.24, "range": "0.79 eV, 177% of their mean size (0.06 eV without RPBE)", "signs": "differ, but only by RPBE's"}, "in_rev-vdW-DF2": {"bonded": "C to 1 Al; N to 1 Al", "bonds_to_the_slab_Å": {"C1–Al(s)": [2.04], "N4–Al(s)": [2.02]}, "own_bonds_Å": {"C1–H2": 1.1, "C1–H3": 1.1, "C1–N4": 1.53, "N4–H5": 1.03, "N4–H6": 1.03}, "bader_charge_e": -0.84, "bader_charges_e": {"C1": -0.36, "H2": 0.0, "H3": -0.0, "N4": -1.21, "H5": 0.36, "H6": 0.37}, "work_function_eV": {"clean": 4.22, "with_it": 3.64}, "largest_move_of_a_slab_atom_Å": 0.13, "poses_and_their_eV_above_it_on_the_structures_mesh": [["C to 1 Al; N to 1 Al", 0.0], ["C to 1 Al; N to 1 Al", 0.94]], "structure_Å": "C1 0.00 0.00 2.02; H2 -0.38 0.75 2.73; H3 0.93 -0.41 2.45; N4 -1.00 -1.15 1.95; H5 -1.93 -0.80 2.24; H6 -0.76 -1.90 2.61; Al(s) 0.35 0.66 0.12; Al(s) -1.22 -1.74 0.03"}, "run_times": ["a search for a fragment's poses with the learned potential PET-MAD (90 atoms): 167 s on 16 vCPUs (AMD EPYC).", "relaxations with a learned potential, and not DFT (90 atoms): 23 s on one shared H100.", "rev-vdW-DF2 relaxation of a slab, 3 runs (84 to 90 atoms): 53 to 95 s each on 16 vCPUs (AMD EPYC, Intel Xeon).", "rev-vdW-DF2 single point on a slab, with a search for lower electronic states, 3 runs (84 to 90 atoms): 25 to 516 s each on 16 vCPUs (AMD EPYC, Intel Xeon).", "r²SCAN+rVV10 single point on a slab, with a search for lower electronic states, 2 runs (84 to 90 atoms): 166 to 214 s each on 16 vCPUs (AMD EPYC, Intel Xeon).", "optB88-vdW single point on a slab, with a search for lower electronic states, 2 runs (84 to 90 atoms): 37 to 43 s each on 16 vCPUs (AMD EPYC).", "RPBE single point on a slab, with a search for lower electronic states, 2 runs (84 to 90 atoms): 56 to 58 s each on 16 vCPUs (AMD EPYC, Intel Xeon).", "rev-vdW-DF2 force constants of an adsorbate by finite differences in the DFT code (90 atoms): 842 s on 16 vCPUs (Intel Xeon)."]}